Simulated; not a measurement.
{"formula": "La2PtZn3", "space_group": "Pmm2", "property": "orbital make-up of the electronic states", "method": {"name": "r²SCAN, with Löwdin's projections of the states", "program": "our DFT code", "known_error": "In our tests on 61 crystals, our DFT code and VASP agreed within 0.05 eV on a centre and 1 point on a share nine times in ten, but another choice of orbitals often changes a share by 10 to 60% of itself, and typically moves a centre by 0.1 eV, or by 0.3 for an early metal's d and 0.7 for a metal's p."}, "notes": ["Our DFT code projects the states on free atoms' orbitals, made orthogonal by Löwdin's method, and our own script averages over energy, so counts and shares are approximate.", "A shell's centre is the mean energy of the middle 80% of its filled states, over all its element's atoms, and its marks are the means around their 10% and 90% points. Its count includes its share of the bonds, so a formally empty shell has one too.", "In our tests against measurement (in arXiv:1505.05245 and arXiv:2007.11150), r²SCAN put the d states of Zn and Cd 1.6 to 3.2 eV too high.", "Energies are from the Fermi level, and states are counted down to −12 eV, or −17 for La 5d and Zn 3d. A shell may have gaps between its marks, so its centre is a mean and needn't be a level. Weight in a distant band can pull a mark far out, and the centre too.", "Densities of states are of both spins, and are converged to about 5%, except beside narrow peaks and in dips. Those at the Fermi level are averaged over about 0.1 eV, so beside a steep edge they take in its tail.", "The rest of the states lies in shells that aren't named, such as most elements' outer s, or in no orbital, as between the atoms. Most metals' empty p shells aren't projected on, so their neighbours' counts and shares take in part of that weight.", "The d shell of La is wide enough to take in part of the neighbours' states, so its weight in the filled states and at the Fermi level can be too high.", "The f shell of La is empty in the free atom, so its count is mixed in from other states, and its weight in the filled states and at the Fermi level depends much on the projection.", "These states are calculated without spin–orbit coupling, which would split Pt 5d."], "structure": {"cell": {"a": 3.895, "b": 4.501, "c": 7.768}, "sites": [["La", "1a", 0, 0, 0], ["La", "1b", 0, 0.5, 0.4649], ["Pt", "1c", 0.5, 0, 0.3149], ["Zn", "1c", 0.5, 0, 0.6543], ["Zn", "1d", 0.5, 0.5, 0.1399], ["Zn", "1d", 0.5, 0.5, 0.8095]], "relaxed_in": "r²SCAN", "starting_structure": "a calculated one from the Alexandria database"}, "values": {"filled_shells": {"La 5d": {"electrons_per_atom": 2.5, "centre_eV": -2.24, "lower_mark_eV": -5.5, "upper_mark_eV": -0.3}, "La 4f": {"electrons_per_atom": 0.2, "centre_eV": -1.68, "lower_mark_eV": -4.6, "upper_mark_eV": -0.2}, "Pt 5d": {"electrons_per_atom": 9.1, "centre_eV": -3.36, "lower_mark_eV": -4.4, "upper_mark_eV": -2.4}, "Zn 3d": {"electrons_per_atom": 9.9, "centre_eV": -7.38, "lower_mark_eV": -7.7, "upper_mark_eV": -7.0}}, "states_at_the_fermi_level_per_eV_per_atom": 0.65, "mean_states_per_eV_per_atom_in_ranges_from_the_fermi_level": {"−1.5 to 0 eV": 0.51, "−0.3 to 0 eV": 0.59, "0 to 0.3 eV": 0.9, "0 to 1.5 eV": 0.76}, "shares_at_the_fermi_level_percent": {"La 5d": 54, "La 4f": 6, "Pt 5d": 3, "Zn 3d": 1, "the rest": 36}, "states_at_the_fermi_level_per_eV_per_atom_of_its_element": {"La 5d": 1.05, "La 4f": 0.12, "Pt 5d": 0.11, "Zn 3d": 0.008}}, "ground_state": {"method": "r²SCAN", "program": "our DFT code", "energy_above_hull_meV_per_atom": 17, "magnetic_order": "none"}, "notes_on_the_results": {"notes": ["Within 1.5 eV of the Fermi level the density of states, per eV and atom and averaged over about 0.1 eV, is highest (0.99) at +0.25 eV. Within 1.5 eV of the Fermi level it is lowest (0.23) at −1.40 eV."]}, "run_times": {"this_property": ["Our DFT code, r²SCAN single point with density of states (6 atoms, 360 k-points, 2,295-point k-mesh for the density of states): 29 s on 16 vCPUs (AMD EPYC)."]}}